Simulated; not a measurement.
{"formula": "CrFe6Ge", "space_group": "Pm-3", "property": "relaxed structure and formation energy", "method": {"name": "r²SCAN", "program": "dft", "known_error": "On magnetic metals in our tests, it missed measured formation enthalpies by 0.08 eV per atom and volumes by 2% on average. Its competing phases and elements may have used any of our builds. Put on one zero, their energies agreed within 0.13 meV per atom in nine of ten, but about one magnetic run in fifty ended in another state."}, "notes": ["A learned potential took the relaxation's first steps, and DFT finished it. No distortion of lower symmetry was looked for, except any that an order of spins or orbitals brings, so the crystal may be unstable against one.", "The hull is built from a list of measured and predicted phases of these elements, in the same method. Most of those were relaxed by a learned potential and then loosely by DFT, which in a few left the potential's cell as it was.", "In our tests the cohesive energies of 22 transition metals missed by 0.4 eV per atom on average, and a compound carries its elements' errors in proportion.", "The states at the Fermi level are averaged over about 0.1 eV.", "Our list of phases has no other structure of this formula, so none was compared.", "r²SCAN puts the magnetic metals Cr, Fe and Co too low in energy beside many of their compounds, so one that has been made can seem unstable, most of all where that element is among its competing phases. In our tests, the formation energies of CoSb, Co₂P, Zr₂Co, HfCo₂, FeGe, FeSi and Cr₃Si lay about 0.1 to 0.2 eV per atom above measured ones, but those of Pt's alloys with Cr or Fe (CrPt₃, FePt, FePt₃ and Fe₃Pt) lay about as far below.", "r²SCAN can give a metal moments that are too large, or that the real one lacks, and can choose the wrong order."], "values": {"formation_energy_eV_per_atom": 0.055, "energy_above_hull_meV_per_atom": 105, "cohesive_energy_eV_per_atom": 4.36, "band_gap_eV": 0.0, "states_at_fermi_level_per_eV_per_atom": 0.59, "unenhanced_sommerfeld_coefficient_mJ_per_K2_per_mol_of_atoms": 1.39, "density_g_per_cm3": 7.73, "volume_Å3_per_atom": 12.35, "magnetic_order": "ferrimagnetic", "kind_of_order_is_decided_in_this_method": true, "net_moment_μB_per_formula_unit": 12.78, "dimensions_of_bonding": 3, "is_polar": false, "nearest_neighbours_Å": {"Fe–Fe": 2.29, "Cr–Fe": 2.58, "Fe–Ge": 2.59}, "neighbours": {"Cr": "12 Fe at 2.58 Å [icosahedron]", "Fe": "10 Fe (1 at 2.29, 1 at 2.33 and 8 at 2.83 Å), 2 Cr at 2.58 Å and 2 Ge at 2.59 Å", "Ge": "12 Fe at 2.59 Å [icosahedron]"}, "lowest_mixture_of_other_formulas": [{"formula": "Fe9Ge", "space_group": "C2/m", "share_of_atoms": 0.625, "formation_energy_eV_per_atom": -0.05, "structure_is_by_analogy": true}, {"formula": "Fe3Ge", "space_group": "Pm-3m", "share_of_atoms": 0.25, "formation_energy_eV_per_atom": -0.075, "structure_is_from": "the Materials Project"}, {"formula": "Cr", "share_of_atoms": 0.125}], "energy_above_that_mixture_meV_per_atom": 105}, "structure": {"cell": {"a": 4.623}, "sites": [["Cr", "1a", 0, 0, 0], ["Fe", "6f", 0.2482, 0, 0.5], ["Ge", "1b", 0.5, 0.5, 0.5]], "relaxed_in": "r²SCAN", "before_relaxation": {"source": "a calculated one from the Alexandria database", "space_group": "Pm-3", "cell": {"a": 4.57}, "sites": [["Cr", "1a", 0, 0, 0], ["Fe", "6f", 0.2494, 0, 0.5], ["Ge", "1b", 0.5, 0.5, 0.5]]}}, "notes_on_the_results": {"notes": ["The formation energy is relative to antiferromagnetic bcc Cr, ferromagnetic bcc Fe and diamond Ge."]}, "run_times": {"relaxation_and_ground_state": ["The learned potential PET-OMat, first guess at the structure, which DFT may not use (8 atoms): 8 s on 4 vCPUs (AMD EPYC).", "r²SCAN single point (8 atoms, 5×5×5 k-mesh, spin-polarised): 55 s on 4 vCPUs (Intel Xeon).", "r²SCAN relaxation, 2 runs (8 atoms, 432 k-points, spin-polarised): 10 s (6 steps) and 20 s (5 steps) on 16 vCPUs (Intel Xeon).", "r²SCAN single point, 10 runs (8 atoms): from 6 s (432 k-points, light settings) to 74 s (432 k-points, spin-polarised, light settings) on 4 vCPUs (Intel Xeon), summing to 4.9 min.", "r²SCAN single point, 7 runs (spin-polarised): from 8 s (16 atoms, 6×6×6 k-mesh, light settings) to 22 s (8 atoms, 432 k-points, light settings) on 16 vCPUs (Intel Xeon), summing to 1.8 min.", "r²SCAN single point with band energies (8 atoms, 864 k-points, bands at 121 k-points, spin-polarised): 7 s on 16 vCPUs (AMD EPYC).", "Together these used 62 vCPU-minutes."]}}